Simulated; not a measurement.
{"formula": "Sr2Pd4AgBi3", "space_group": "P-4m2", "property": "orbital make-up of the electronic states", "method": {"name": "r²SCAN+rVV10, with Löwdin's projections of the states", "program": "our DFT code", "known_error": "In our tests on 61 crystals, our DFT code and VASP agreed within 0.05 eV on a centre and 1 point on a share nine times in ten, but another choice of orbitals often changes a share by 10 to 60% of itself, and typically moves a centre by 0.1 eV, or by 0.3 for an early metal's d and 0.7 for a metal's p."}, "notes": ["Our DFT code projects the states on free atoms' orbitals, made orthogonal by Löwdin's method, and our own script averages over energy, so counts and shares are approximate.", "A shell's centre is the mean energy of the middle 80% of its filled states, over all its element's atoms, and its marks are the means around their 10% and 90% points. Its count includes its share of the bonds, so a formally empty shell has one too.", "Energies are from the Fermi level, and states are counted down to −12 eV, or −17 for Bi 6s and Bi 6p. A shell may have gaps between its marks, so its centre is a mean and needn't be a level. Weight in a distant band can pull a mark far out, and the centre too.", "Densities of states are of both spins, and are converged to about 5%, except beside narrow peaks and in dips. Those at the Fermi level are averaged over about 0.1 eV, so beside a steep edge they take in its tail.", "The rest of the states lies in shells that aren't named, such as most elements' outer s, or in no orbital, as between the atoms. Most metals' empty p shells aren't projected on, so their neighbours' counts and shares take in part of that weight.", "The empty d shell of Sr is projected on for the shares, and not for the counts.", "The d shell of Sr is wide enough to take in part of the neighbours' states, so its weight at the Fermi level can be too high.", "These states are calculated without spin–orbit coupling, which would split Bi 6p."], "structure": {"cell": {"a": 4.748, "c": 10.654}, "sites": [["Sr", "2g", 0, 0.5, 0.2486], ["Pd", "1a", 0, 0, 0], ["Pd", "1b", 0.5, 0.5, 0], ["Pd", "2g", 0, 0.5, 0.6216], ["Ag", "1c", 0.5, 0.5, 0.5], ["Bi", "1d", 0, 0, 0.5], ["Bi", "2g", 0, 0.5, 0.8714]], "relaxed_in": "r²SCAN+rVV10", "starting_structure": "a calculated one from the Alexandria database"}, "values": {"filled_shells": {"Pd 4d": {"electrons_per_atom": 9.5, "centre_eV": -2.94, "lower_mark_eV": -4.4, "upper_mark_eV": -1.6}, "Ag 4d": {"electrons_per_atom": 9.9, "centre_eV": -4.59, "lower_mark_eV": -5.2, "upper_mark_eV": -2.7}, "Bi 6s": {"electrons_per_atom": 1.7, "centre_eV": -11.39, "lower_mark_eV": -11.8, "upper_mark_eV": -6.5}, "Bi 6p": {"electrons_per_atom": 3.8, "centre_eV": -3.03, "lower_mark_eV": -5.0, "upper_mark_eV": -0.5}}, "states_at_the_fermi_level_per_eV_per_atom": 0.44, "mean_states_per_eV_per_atom_in_ranges_from_the_fermi_level": {"−1.5 to 0 eV": 0.54, "−0.3 to 0 eV": 0.47, "0 to 0.3 eV": 0.41, "0 to 1.5 eV": 0.34}, "shares_at_the_fermi_level_percent": {"Bi 6p": 39, "Pd 4d": 28, "Sr 4d": 18, "Bi 6s": 2, "Ag 4d": 1, "the rest": 12}, "states_at_the_fermi_level_per_eV_per_atom_of_its_element": {"Sr 4d": 0.39, "Pd 4d": 0.31, "Ag 4d": 0.046, "Bi 6s": 0.035, "Bi 6p": 0.58}}, "ground_state": {"method": "r²SCAN+rVV10", "program": "our DFT code", "energy_above_hull_meV_per_atom": 20, "magnetic_order": "none"}, "notes_on_the_results": {"notes": ["Within 1.5 eV of the Fermi level the density of states, per eV and atom and averaged over about 0.1 eV, is highest (0.73) at −0.95 eV. Within 1.5 eV of the Fermi level it is lowest (0.25) at +0.70 eV."]}, "run_times": {"this_property": ["Our DFT code, r²SCAN+rVV10 single point with density of states, 2 runs (10 atoms, 256 k-points, 1,372-point k-mesh for the density of states): 46 to 50 s each on 16 vCPUs (AMD EPYC).", "Of these, the runs added for the analysis of the shells (methods run: r²SCAN+rVV10) used 13 vCPU-minutes.", "Of these, the runs added for the analysis of the Fermi level (methods run: r²SCAN+rVV10) used 12 vCPU-minutes.", "A calculation may also rest on runs that weren't added for it."]}}